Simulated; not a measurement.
{"material": "A free film of α (corundum, R-3c) Al2O3 with (11-20) faces, 6 layers of cations thick, at its crystal's own lattice, with 2 × (H2O taken up) on each face of the cell", "series": ["A free film of α (corundum, R-3c) Al2O3 with (11-20) faces, 6 layers of cations thick, at its crystal's own lattice, with both faces ended alike. What changes is the ending.", "A free film of α (corundum, R-3c) Al2O3 with (11-20) faces, 6 layers of cations thick, at its crystal's own lattice, with n × (H2O taken up) on each face of the cell. What changes is the number n.", "A free film of a compound in the phase α (corundum, R-3c) with (11-20) faces, 6 layers of cations thick, at its crystal's own lattice, with 2 × (H2O taken up) on each face of the cell. What changes is the compound."], "method": "Plane-wave PAW DFT in VASP 6.6.1, with static nuclei and a 600 eV cutoff, on a neutral periodic film of Al24O40H8 with 14 Å of vacuum and a dipole correction. It was cut from the crystal's r²SCAN+rVV10 structure (indexed on a cell of 4.750, 4.750 and 12.963 Å at 90.0°, 90.0° and 120.0°), with a face of 5.118 × 6.982 Å at 84.2°. Energies are on a 2×2 k-mesh that is shifted off Γ. Levels are on a 4×2 one with Γ, which can miss a band's edge, and so are HSE06's energies, as differences from r²SCAN+rVV10's. One-shot HSE06 is HSE06's energy and levels on r²SCAN+rVV10's orbitals, without self-consistency. There is no vibrational energy, substrate or electrode. The learned potential PET-MAD, with an electrostatic term of ours, relaxed 543 arrangements of a face on 1 cut of the crystal, with the inside held, and then 48 whole films. With its steps, r²SCAN+rVV10 relaxed 3 structures, and this is the lowest that keeps the phase. The others ended +0.09 and +0.16 eV from it. No larger cell was searched, and no other phase unless the film fell into it. Every atom was free, with no symmetry. The other functionals' values are single points on that structure and on its crystal's. By our own marks, a film keeps its phase if at most a twentieth of its middle layers' bonds break, as few are new, and as vectors they lie within 0.35 Å of the crystal's on average. A bond that moves by over 1.2 Å counts as broken.", "known_errors": ["r²SCAN+rVV10's adsorption energies of water, with no vibrations, against 10 heats measured on oxides' powders: 39% off on average (our mark is 25%), and 10 are too large in size; the changes between them are 59% off (mark 50%), and 26 of 33 go the right way. This missed our marks.", "r²SCAN+rVV10's adsorption energies of water and ammonia, with no vibrations, against 6 from thermal desorption off single faces of TiO2 and MgO: 24% off on average (our mark is 25%), and 5 are too large in size; the changes between them are 40% off (mark 50%), and 6 of 6 go the right way. This met our marks.", "r²SCAN+rVV10's surface energies with water, against 7 measured on powders: 62% off on average (our mark is 25%), and 0 are too large in size; the changes between them are 92% off (mark 50%), and 13 of 17 go the right way. This missed our marks.", "The crystals' ionisation energies in HSE06, one-shot or self-consistent, against 9 from photoemission on oxides and GaN: 7% off on average (our mark is 10%), and 3 are too large in size; the changes between them are 71% off (mark 50%), and 24 of 27 go the right way. This missed our marks.", "A search with twice the effort, from another seed, found a lower form, by over 0.02 J/m², in 3 of 34 films with an ending or moved ions that keep their phase. The largest gain was 0.09 J/m², or 8% of their mean surface energy.", "The records give the forms so found, but a film with no such start may have missed as much.", "With hydrogen on the faces, the levels depend on which of several nearly tied arrangements is lowest. In 33 of our first 94 watered films with several forms, those within 0.1 eV of each other differed by over 0.5 eV in the vacuum's step, and by up to 1.9 eV, or 30% of an ionisation energy.", "In PBEsol, Quantum ESPRESSO's energies for each area differ from VASP's by 1.1% on average, in 82 of our bare films.", "On average over the 27 of our bare Al2O3 films that had both, one-shot HSE06 differs from self-consistent HSE06 by 0.2% in the energy for each area, +0.06 eV (+0.8%) in the ionisation energy and -0.01 eV (-0.2%) in the gap."], "thickness_at_the_crystal's_density_nm": 1.42, "r²SCAN+rVV10_phase": "Of the 72 bonds that its middle has as cut, it has broken 0, and it has made 0 new. As vectors they lie 0.02 Å from the crystal's. The coordination there is 5.8. So it keeps its phase.", "energies": {"about": "The film's energy over that of its crystal and the gases, for the area of its two faces, so it's their mean. The cell takes up 4 H2O, as free molecules at 0 K.", "surface_energy_J_per_m2": {"r²SCAN+rVV10": 0.562, "r²SCAN": 0.456, "PBEsol": 0.404, "LDA": 0.251, "one-shot HSE06": 0.482, "spread_as_percent_of_the_main_value": 55}, "the_compound's_usual_phase": "α (corundum, R-3c)", "the_film's_energy_over_that_phase's_crystal_and_the_gases_meV_per_cation": {"r²SCAN+rVV10": 104.0, "r²SCAN": 84.2, "PBEsol": 74.7, "LDA": 46.4, "one-shot HSE06": 89.1}, "coverage": "5.63 × (H2O taken up) per nm²", "energy_of_the_change_from_the_bare_film_eV": {"for": "each (H2O taken up)", "r²SCAN+rVV10": -2.186, "r²SCAN": -2.035, "PBEsol": -1.943, "LDA": -2.389, "one-shot HSE06": -1.825, "methods_agree_on_the_sign": "yes"}}, "r²SCAN+rVV10_stress": {"about": "The film's stress beyond its crystal's, as the mean of its two faces. It's positive where a face would shrink, and x is along the cell's first axis.", "surface_stress_N_per_m": {"xx": -2.2, "yy": 0.28, "xy": -0.69}}, "levels_eV": {"the_top's_vacuum_over_the_bottom's": {"r²SCAN+rVV10": 0.0, "r²SCAN": 0.0, "PBEsol": 0.0, "LDA": 0.0}, "about_the_edges": "Against the vacuum beside each face. The film's own edges are its last filled and first empty levels, wherever in the film they lie. The crystal's edges are those of the bulk, placed by the mean potential at the middle layers' cations, so they leave out surface states and confinement.", "the_film's_own_edges": {"r²SCAN+rVV10": {"top": {"ionisation_energy": 6.31, "electron_affinity": 0.94}, "bottom": {"ionisation_energy": 6.32, "electron_affinity": 0.95}, "gap": 5.37}, "one-shot HSE06": {"top": {"ionisation_energy": 7.17, "electron_affinity": 0.84}, "bottom": {"ionisation_energy": 7.17, "electron_affinity": 0.84}, "gap": 6.33}}, "the_crystal's_edges": {"r²SCAN+rVV10": {"top": {"ionisation_energy": 6.49, "electron_affinity": -0.7}, "bottom": {"ionisation_energy": 6.5, "electron_affinity": -0.69}, "gap": 7.19}, "one-shot HSE06": {"top": {"ionisation_energy": 7.3, "electron_affinity": -0.83}, "bottom": {"ionisation_energy": 7.31, "electron_affinity": -0.83}, "gap": 8.14}}, "change_in_the_crystal's_ionisation_energy_from_the_bare_film_as_the_faces'_mean": {"r²SCAN+rVV10": -2.33, "one-shot HSE06": -2.33, "methods_agree_on_the_sign": "yes"}}, "r²SCAN+rVV10_structure": {"about": "Coordinations are Hoppe's effective ones, with their weighted bond lengths. An anion's charge is Bader's, with its hydrogens'. A face's anions are those down to 1.2 Å under its outer layer of cations.", "space_group_within_0.05_A": "Pc", "its_cut_leaves_two_like_faces": true, "the_crystal": {"coordination": 5.8, "bond_A": 1.899, "bader_charge_e": 2.52, "anions": ["6 O on 4 cations at 1.91 Å, -1.68 e"]}, "layers_of_cations_from_the_top": {"coordination": [5.3, 5.8, 5.8, 5.8, 5.8, 5.3], "bond_A": [1.874, 1.896, 1.899, 1.899, 1.896, 1.874], "bader_charge_e": [2.51, 2.52, 2.52, 2.52, 2.52, 2.51]}, "spacings_between_them_A": [2.391, 2.374, 2.375, 2.374, 2.391], "their_changes_from_the_crystal's_percent": [0.7, 0.0, 0.0, 0.0, 0.7], "each_face's_anions_and_any_foreign_ones_inside": {"top": ["1 O on 3 cations at 1.83 Å, -1.65 e", "3 O on 4 cations at 1.92 Å, -1.67 e", "1 OH on 1 cation at 1.81 Å, -0.80 e", "2 OH on 2 cations at 1.86 Å, -0.85 e", "1 OH on 3 cations at 1.97 Å, -0.88 e"], "bottom": ["1 O on 3 cations at 1.83 Å, -1.65 e", "3 O on 4 cations at 1.92 Å, -1.67 e", "1 OH on 1 cation at 1.81 Å, -0.80 e", "2 OH on 2 cations at 1.86 Å, -0.85 e", "1 OH on 3 cations at 1.97 Å, -0.88 e"]}, "cell_A": [[5.118, 0.0, 0.0], [0.71, 6.946, 0.0], [0.0, 0.0, 30.9]], "fractional_positions": {"H": "0.2004 0.1324 0.7729; 0.5914 0.6652 0.7572; 0.0558 0.8521 0.7401; 0.7725 0.1050 0.7395; 0.2721 0.1050 0.2605; 0.5556 0.8521 0.2599; 0.0911 0.6652 0.2428; 0.7003 0.1322 0.2271", "O": "0.1068 0.1040 0.7472; 0.4927 0.7550 0.7385; 0.9923 0.7511 0.7219; 0.6573 0.0971 0.7142; 0.3726 0.4020 0.7138; 0.3445 0.9104 0.6710; 0.6620 0.5985 0.6677; 0.9979 0.2556 0.6639; 0.5017 0.2439 0.6419; 0.1591 0.5989 0.6396; 0.8480 0.9036 0.6391; 0.1521 0.0967 0.5921; 0.8504 0.4037 0.5918; 0.5014 0.7521 0.5859; 0.0007 0.7511 0.5683; 0.3477 0.4042 0.5619; 0.6538 0.0968 0.5610; 0.3464 0.9038 0.5151; 0.6533 0.5985 0.5149; 0.0001 0.2516 0.5088; 0.5001 0.2516 0.4912; 0.1532 0.5985 0.4852; 0.8464 0.9038 0.4850; 0.1537 0.0968 0.4390; 0.8476 0.4042 0.4381; 0.5006 0.7511 0.4317; 0.0013 0.7521 0.4142; 0.3503 0.4037 0.4083; 0.6520 0.0967 0.4079; 0.3478 0.9036 0.3609; 0.6589 0.5989 0.3604; 0.0015 0.2439 0.3581; 0.4977 0.2556 0.3361; 0.1618 0.5986 0.3323; 0.8443 0.9105 0.3291; 0.8724 0.4020 0.2862; 0.1570 0.0971 0.2858; 0.4921 0.7511 0.2781; 0.9925 0.7551 0.2615; 0.6066 0.1041 0.2528", "Al": "0.2771 0.1583 0.6982; 0.2910 0.6466 0.6956; 0.6955 0.8438 0.6925; 0.6773 0.3501 0.6843; 0.2100 0.8532 0.6173; 0.2037 0.3531 0.6155; 0.8027 0.6516 0.6147; 0.7995 0.1420 0.6135; 0.2960 0.6500 0.5388; 0.2962 0.1490 0.5385; 0.7036 0.3539 0.5383; 0.7041 0.8517 0.5381; 0.2040 0.8517 0.4619; 0.2036 0.3539 0.4617; 0.7962 0.1490 0.4615; 0.7960 0.6500 0.4612; 0.2994 0.1421 0.3865; 0.3026 0.6516 0.3853; 0.7035 0.3531 0.3845; 0.7099 0.8532 0.3827; 0.1771 0.3501 0.3157; 0.1953 0.8438 0.3075; 0.7907 0.6467 0.3044; 0.7769 0.1584 0.3018"}}, "run_times": ["a search of the faces with the learned potential PET-MAD, 5 runs (60 to 72 atoms): 154 to 402 s each on 16 vCPUs (AMD EPYC).", "relaxations with the learned potential PET-MAD, 2 runs (60 to 72 atoms): 22 to 40 s each on 8 vCPUs (AMD EPYC, Intel Xeon).", "a film's PBEsol single point in Quantum ESPRESSO (60 atoms): 687 s on 16 vCPUs (AMD EPYC).", "a crystal's PBEsol single point in Quantum ESPRESSO (10 atoms): 27 s on 8 vCPUs (Intel Xeon)."]}